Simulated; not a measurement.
{"formula": "ScMg7", "space_group": "I4/mmm", "property": "relaxed structure and formation energy", "method": {"name": "r²SCAN", "program": "dft", "known_error": "On alloys and other crystals with few anions or none in our tests, it missed measured formation enthalpies by 0.05 eV per atom and volumes by 1.5% on average. Its competing phases and elements may have used any of our builds. Put on one zero, their energies agreed within 0.13 meV per atom in nine of ten, but about one magnetic run in fifty ended in another state."}, "notes": ["A learned potential took the relaxation's first steps, and DFT finished it. No distortion of lower symmetry was looked for, except any that an order of spins or orbitals brings, so the crystal may be unstable against one.", "The hull is built from a list of measured and predicted phases of these elements, in the same method. Most of those were relaxed by a learned potential and then loosely by DFT, which in a few left the potential's cell as it was.", "In our tests the cohesive energies of 22 transition metals missed by 0.4 eV per atom on average, and a compound carries its elements' errors in proportion.", "The states at the Fermi level are averaged over about 0.1 eV.", "A label such as Mg1 counts that element's sites, in the structure's order.", "The formation energy is relative to hcp Sc (ferromagnetic in r²SCAN, unlike the real metal; the moments lower that metal by about 40 meV per Sc atom) and hcp Mg."], "caution": "Some of these results are doubtful; see the notes after them.", "values": {"formation_energy_eV_per_atom": -0.017, "energy_above_hull_meV_per_atom": 0, "cohesive_energy_eV_per_atom": 2.02, "band_gap_eV": 0.0, "states_at_fermi_level_per_eV_per_atom": 0.52, "unenhanced_sommerfeld_coefficient_mJ_per_K2_per_mol_of_atoms": 1.22, "density_g_per_cm3": 1.96, "volume_Å3_per_atom": 22.74, "magnetic_order": "none", "list_of_orders": [{"order": "spins opposed in all of the Sc–Sc pairs at 4.52 Å (0.3 μB on Sc)", "energy_meV_per_magnetic_atom": -3.9}, {"order": "no moments", "energy_meV_per_magnetic_atom": 0}], "dimensions_of_bonding": 3, "is_polar": false, "nearest_neighbours_Å": {"Mg–Mg": 3.11, "Sc–Mg": 3.19}, "neighbours": {"Sc": "12 Mg at 3.19 Å [cuboctahedron]", "Mg1": "4 Sc at 3.19 Å and 8 Mg at 3.19 Å [cuboctahedron]", "Mg2": "12 Mg (4 at 3.11, 4 at 3.19 and 4 at 3.21 Å) [cuboctahedron]", "Mg3": "10 Mg (2 at 3.11, 6 at 3.19 and 2 at 3.21 Å) and 2 Sc at 3.19 Å [cuboctahedron]"}, "lowest_mixture_of_other_formulas": [{"formula": "ScMg3", "space_group": "P6_3/mmc", "share_of_atoms": 0.5, "formation_energy_eV_per_atom": -0.033, "structure_is_from": "the Materials Project"}, {"formula": "Mg", "share_of_atoms": 0.5}], "energy_above_that_mixture_meV_per_atom": 0}, "structure": {"cell": {"a": 4.505, "c": 17.922}, "sites": [["Sc", "2a", 0, 0, 0], ["Mg", "2b", 0, 0, 0.5], ["Mg", "4e", 0, 0, 0.2461], ["Mg", "8g", 0, 0.5, 0.1262]], "relaxed_in": "r²SCAN", "before_relaxation": {"source": "a calculated one from the Alexandria database", "space_group": "I4/mmm", "cell": {"a": 4.478, "c": 18.324}, "sites": [["Sc", "2a", 0, 0, 0], ["Mg", "2b", 0, 0, 0.5], ["Mg", "4e", 0, 0, 0.2464], ["Mg", "8g", 0, 0.5, 0.1247]]}}, "notes_on_the_results": {"notes": ["Learned potentials relaxed some other structures of this formula and put them higher, and DFT didn't calculate them, so one may still be lower. The nearest is in space group Fm-3m, and is estimated to lie about 35 meV per atom higher.", "The relaxed crystal is itself among the listed phases, one from Alexandria.", "This is the lowest state found from five collinear starts. The list's distances and energies, per Sc, are from rougher runs with fewer k-points, on the structure relaxed from parallel spins. With the two compared states relaxed and with the full k-points, none of them keeps its moments."]}, "run_times": {"relaxation_and_ground_state": ["The learned potential PET-MAD, first guess at the structure, which DFT may not use (8 atoms): 11 s on 4 vCPUs (Intel Xeon).", "r²SCAN single point, 7 runs: from 4 s (8 atoms, 75 k-points, spin-polarised) to 18 s (16 atoms, 100 k-points, spin-polarised, light settings) on 4 vCPUs (AMD EPYC), summing to 68 s.", "r²SCAN single point, 4 runs (16 atoms, spin-polarised): from 8 s (100 k-points, light settings) to 29 s (256 k-points) on 16 vCPUs (AMD EPYC), summing to 68 s.", "r²SCAN relaxation (8 atoms, 243 k-points, 5 steps): 9 s on 4 vCPUs (AMD EPYC).", "r²SCAN relaxation, 2 runs (4 steps): 8 s (8 atoms, 512 k-points) and 11 s (16 atoms, 256 k-points) on 16 vCPUs (AMD EPYC).", "r²SCAN single point with band energies (8 atoms, 243 k-points, bands at 127 k-points): 14 s on 4 vCPUs (AMD EPYC).", "Together these used 30 vCPU-minutes."]}}